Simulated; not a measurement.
{"series": "Hf on Al's site in different crystals", "what_changes": "the host, in order of its band gap", "about": "These values are gathered from the members' own records, and the series may have further members that aren't given here. A pair of members is compared in the methods that have both. The methods disagree on it if two put it in opposite orders, each by more than any stated margin, and it's otherwise too close to tell if one is within that margin. Signs are counted likewise. A percentage is null where the mean size is within the margin. Agreement between methods doesn't show that they're right.", "quantities": [{"quantity": "the donor level, at which it stops being positive, in eV below the conduction-band bottom", "methods_and_checks": ["Each member is one guest atom in a supercell at one k-point, corrected for the cell's size, and usually by a larger cell in r²SCAN, which in narrow gaps has four. With VASP its structures were searched for in PBEsol and relaxed in r²SCAN, with rVV10 where that is named. The hybrids HSE06 and DD-RSH-CAM, in our DFT code, start mainly from those and from each other's, and r²SCAN's levels are set against HSE06's band edges, so the three aren't independent. Spin–orbit coupling is left out. Where an element has several sites, members may be on different ones. A value that isn't settled is left out, and the members' own records have further doubts. On 104 measured levels r²SCAN was 14% of the gap off on average, which passed our mark. It missed on 3d metals on a site and in Ge. On 105 measured levels HSE06 was 13% of the gap off on average, which passed our mark. It missed on 3d metals on a site, on interstitials and in Ge. On 98 measured levels DD-RSH-CAM was 16% of the gap off on average, which passed our mark. It missed on 3d metals on a site, on interstitials, in Ge, on single acceptors, on interstitial hydrogen and on 3d metals. The tests of the method as it's run here weren't blind: the calculation, and our rules for which values count, were refined after results on those cases had been seen, though nothing was fitted to them. In earlier blind tests against measurement, all three passed our mark on hydrogen and missed it on single donors, and r²SCAN passed it on 3d metals and missed it on single acceptors. A level in the gap is never negative, so the tally of signs says nothing here."], "members": [{"member": "In3AlAs4 (P-43m)", "note": "A hydrogen-like model gives it in each method.", "r²SCAN+rVV10": 0.0, "HSE06": 0.0, "DD-RSH-CAM": 0.0}, {"member": "GaAlSb2 (P-4m2)", "r²SCAN+rVV10": 0.26, "HSE06": 0.3, "DD-RSH-CAM": 0.36}, {"member": "Al2SbAs (P-4m2)", "note": "It rests on a trapped carrier's orbital in r²SCAN+rVV10.", "r²SCAN+rVV10": 0.2, "HSE06": 0.18, "DD-RSH-CAM": 0.25}, {"member": "Ga7AlAs8 (F-43m)", "r²SCAN": 0.15, "HSE06": 0.12, "DD-RSH-CAM": 0.32}, {"member": "Al4Sb3As (P-43m)", "note": "It rests on a trapped carrier's orbital in r²SCAN+rVV10.", "r²SCAN+rVV10": 0.28, "HSE06": 0.33, "DD-RSH-CAM": 0.36}, {"member": "Ga3AlAs4 (P-43m)", "r²SCAN": 0.28, "HSE06": 0.27, "DD-RSH-CAM": 0.45}, {"member": "Al8SbAs7 (F-43m)", "note": "It rests on a trapped carrier's orbital in r²SCAN.", "r²SCAN": 0.29, "HSE06": 0.26, "DD-RSH-CAM": 0.33}, {"member": "AlSb (F-43m)", "note": "It rests on a trapped carrier's orbital in r²SCAN+rVV10.", "r²SCAN+rVV10": 0.65, "HSE06": 0.69, "DD-RSH-CAM": 0.71}, {"member": "GaAlAs2 (P-4m2)", "r²SCAN": 0.4, "HSE06": 0.4, "DD-RSH-CAM": 0.51}, {"member": "AlAs (F-43m)", "note": "It rests on a trapped carrier's orbital in r²SCAN.", "r²SCAN": 0.43, "HSE06": 0.3, "DD-RSH-CAM": 0.38}, {"member": "InAl3As4 (P-43m)", "note": "It rests on a trapped carrier's orbital in r²SCAN.", "r²SCAN": 0.54, "HSE06": 0.51, "DD-RSH-CAM": 0.58}, {"member": "Ga3AlP4 (P-43m)", "r²SCAN": 0.61, "HSE06": 0.6, "DD-RSH-CAM": 0.61}, {"member": "InAlP2 (P-4m2)", "note": "It rests on a trapped carrier's orbital in r²SCAN.", "r²SCAN": 0.61, "HSE06": 0.52, "DD-RSH-CAM": 0.57}, {"member": "GaAl3P4 (P-43m)", "note": "It rests on a trapped carrier's orbital in r²SCAN.", "r²SCAN": 0.57, "HSE06": 0.47, "DD-RSH-CAM": 0.51}, {"member": "InAl3P4 (P-43m)", "note": "It rests on a trapped carrier's orbital in r²SCAN.", "r²SCAN": 0.57, "HSE06": 0.46, "DD-RSH-CAM": 0.53}, {"member": "YAl3N4 (Cm)", "note": "It isn't settled in r²SCAN.", "HSE06": 0.08, "DD-RSH-CAM": 0.15}, {"member": "InAl7N8 (Cm)", "note": "It isn't settled in r²SCAN.", "HSE06": 0.16, "DD-RSH-CAM": 0.31}, {"member": "Al7BN8 (Cm)", "r²SCAN": 1.24, "HSE06": 1.31, "DD-RSH-CAM": 1.58}, {"member": "GaAl7N8 (Cm)", "note": "It rests on a trapped carrier's orbital in r²SCAN.", "r²SCAN": 0.72, "HSE06": 0.48, "DD-RSH-CAM": 0.65}, {"member": "ScAl7N8 (Cm)", "note": "It isn't settled in r²SCAN.", "HSE06": 0.64, "DD-RSH-CAM": 0.72}, {"member": "AlN (P6_3mc)", "note": "It isn't settled in r²SCAN.", "HSE06": 0.66, "DD-RSH-CAM": 0.83}, {"member": "MgAl2O4 (Fd-3m)", "note": "It isn't settled in r²SCAN.", "HSE06": 0.89, "DD-RSH-CAM": 1.47}, {"member": "Al2O3 (R-3c)", "r²SCAN": 1.24, "HSE06": 1.36, "DD-RSH-CAM": 1.92}], "agreement": {"margin": 0.05, "all methods": {"on_each_member's_sign": {"agree": 22, "disagree": 0, "too_close_to_tell": 1}, "on_each_pair's_order": {"agree": 210, "disagree": 4, "too_close_to_tell": 39}}, "DD-RSH-CAM against HSE06": {"on_each_member's_sign": {"agree": 22, "disagree": 0, "too_close_to_tell": 1}, "on_each_pair's_order": {"agree": 213, "disagree": 2, "too_close_to_tell": 38}, "mean_difference": 0.135, "mean_absolute_difference_as_percent_of_the_mean_size": 28.3, "mean_absolute_difference_in_changes_between_members_as_percent_of_their_mean_size": 38.3}, "r²SCAN against HSE06": {"on_each_member's_sign": {"agree": 13, "disagree": 0}, "on_each_pair's_order": {"agree": 59, "disagree": 1, "too_close_to_tell": 18}, "mean_difference": 0.0454, "mean_absolute_difference_as_percent_of_the_mean_size": 13.7, "mean_absolute_difference_in_changes_between_members_as_percent_of_their_mean_size": 27.0}, "r²SCAN+rVV10 against HSE06": {"on_each_member's_sign": {"agree": 4, "disagree": 0, "too_close_to_tell": 1}, "on_each_pair's_order": {"agree": 9, "disagree": 0, "too_close_to_tell": 1}, "mean_difference": -0.022, "mean_absolute_difference_as_percent_of_the_mean_size": 10.0, "mean_absolute_difference_in_changes_between_members_as_percent_of_their_mean_size": 11.8}}}, {"quantity": "the acceptor level, at which it turns negative, in eV above the valence-band top", "methods_and_checks": ["Each member is one guest atom in a supercell at one k-point, corrected for the cell's size, and usually by a larger cell in r²SCAN, which in narrow gaps has four. With VASP its structures were searched for in PBEsol and relaxed in r²SCAN, with rVV10 where that is named. The hybrids HSE06 and DD-RSH-CAM, in our DFT code, start mainly from those and from each other's, and r²SCAN's levels are set against HSE06's band edges, so the three aren't independent. Spin–orbit coupling is left out. Where an element has several sites, members may be on different ones. A value that isn't settled is left out, and the members' own records have further doubts. On 104 measured levels r²SCAN was 14% of the gap off on average, which passed our mark. It missed on 3d metals on a site and in Ge. On 105 measured levels HSE06 was 13% of the gap off on average, which passed our mark. It missed on 3d metals on a site, on interstitials and in Ge. On 98 measured levels DD-RSH-CAM was 16% of the gap off on average, which passed our mark. It missed on 3d metals on a site, on interstitials, in Ge, on single acceptors, on interstitial hydrogen and on 3d metals. The tests of the method as it's run here weren't blind: the calculation, and our rules for which values count, were refined after results on those cases had been seen, though nothing was fitted to them. In earlier blind tests against measurement, all three passed our mark on hydrogen and missed it on single donors, and r²SCAN passed it on 3d metals and missed it on single acceptors. A level in the gap is never negative, so the tally of signs says nothing here."], "members": [{"member": "In3AlAs4 (P-43m)", "note": "None was found in each method."}, {"member": "GaAlSb2 (P-4m2)", "note": "None was found in each method."}, {"member": "Al2SbAs (P-4m2)", "note": "None is counted, though there may be one, in each method."}, {"member": "Ga7AlAs8 (F-43m)", "note": "None was found in each method."}, {"member": "Al4Sb3As (P-43m)", "note": "None is counted, though there may be one, in each method."}, {"member": "Ga3AlAs4 (P-43m)", "note": "None was found in each method."}, {"member": "Al8SbAs7 (F-43m)", "note": "None is counted, though there may be one, in each method."}, {"member": "AlSb (F-43m)", "note": "It isn't settled in r²SCAN+rVV10.", "HSE06": 1.6, "DD-RSH-CAM": 1.48}, {"member": "GaAlAs2 (P-4m2)", "note": "None was found in each method."}, {"member": "AlAs (F-43m)", "note": "None is counted, though there may be one, in each method."}, {"member": "InAl3As4 (P-43m)", "note": "None is counted, though there may be one, in each method."}, {"member": "Ga3AlP4 (P-43m)", "r²SCAN": 2.13, "HSE06": 2.22, "DD-RSH-CAM": 2.28}, {"member": "InAlP2 (P-4m2)", "note": "None is counted, though there may be one, in r²SCAN and HSE06.", "DD-RSH-CAM": 2.34}, {"member": "GaAl3P4 (P-43m)", "note": "None is counted, though there may be one, in each method."}, {"member": "InAl3P4 (P-43m)", "note": "None is counted, though there may be one, in each method."}, {"member": "YAl3N4 (Cm)", "note": "None is counted, though there may be one, in each method."}, {"member": "InAl7N8 (Cm)", "note": "None is counted, though there may be one, in each method."}, {"member": "Al7BN8 (Cm)", "r²SCAN": 4.26, "HSE06": 4.08, "DD-RSH-CAM": 4.68}, {"member": "LaAlO3 (R-3c)", "note": "None is counted, though there may be one, in r²SCAN. It isn't settled in HSE06 and DD-RSH-CAM. It has no larger supercell."}, {"member": "GaAl7N8 (Cm)", "note": "It is (0/−2) in HSE06 and DD-RSH-CAM. None is counted, though there may be one, in r²SCAN.", "HSE06": 5.22, "DD-RSH-CAM": 5.85}, {"member": "ScAl7N8 (Cm)", "note": "None is counted, though there may be one, in r²SCAN.", "HSE06": 4.97, "DD-RSH-CAM": 5.54}, {"member": "AlN (P6_3mc)", "note": "None is counted, though there may be one, in r²SCAN.", "HSE06": 5.56, "DD-RSH-CAM": 6.21}, {"member": "MgAl2O4 (Fd-3m)", "note": "None is counted, though there may be one, in r²SCAN.", "HSE06": 6.96, "DD-RSH-CAM": 8.46}, {"member": "Al2O3 (R-3c)", "r²SCAN": 7.62, "HSE06": 7.39, "DD-RSH-CAM": 8.75}], "agreement": {"margin": 0.05, "all methods": {"on_each_member's_sign": {"agree": 8, "disagree": 0}, "on_each_pair's_order": {"agree": 28, "disagree": 0}}, "HSE06 against DD-RSH-CAM": {"on_each_member's_sign": {"agree": 8, "disagree": 0}, "on_each_pair's_order": {"agree": 28, "disagree": 0}, "mean_difference": -0.656, "mean_absolute_difference_as_percent_of_the_mean_size": 12.7, "mean_absolute_difference_in_changes_between_members_as_percent_of_their_mean_size": 20.9}, "r²SCAN against DD-RSH-CAM": {"on_each_member's_sign": {"agree": 3, "disagree": 0}, "on_each_pair's_order": {"agree": 3, "disagree": 0}, "mean_difference": -0.567, "mean_absolute_difference_as_percent_of_the_mean_size": 10.8, "mean_absolute_difference_in_changes_between_members_as_percent_of_their_mean_size": 15.1}}}, {"quantity": "formation energy from the elements at 0 K, with the Fermi level in mid-gap, in eV", "methods_and_checks": ["The guest comes from its element at 0 K, and any atom that it replaces returns to its own, so no compound limits their chemical potentials. The Fermi level is in the middle of HSE06's gap, and each method has its own lowest charge there. The elements have r²SCAN's structures and magnetic orders in each method, but for weak moments and moves worth under 0.05 eV, and any change that r²SCAN found in a larger supercell is added in each. Unless it's noted otherwise, the r²SCAN and rev-vdW-DF2 values are VASP's, shifted by our DFT code's difference from it on single points in r²SCAN. The HSE06 value comes from the same code and supercells as its levels, with no dispersion forces. The rev-vdW-DF2 value comes from single points in VASP on r²SCAN's structures and spins, at each charge within 0.5 eV of the lowest in r²SCAN. HSE06's and rev-vdW-DF2's formation energies haven't been checked against measurements."], "members": [{"member": "In3AlAs4 (P-43m)", "note": "HSE06's value rests on elemental Hf, and a hybrid is poorly suited to a metal with partly filled d bands.", "r²SCAN+rVV10": 0.12, "HSE06": 0.2, "rev-vdW-DF2": 0.42}, {"member": "GaAlSb2 (P-4m2)", "note": "HSE06's value rests on elemental Hf, and a hybrid is poorly suited to a metal with partly filled d bands.", "r²SCAN+rVV10": 1.37, "HSE06": 1.52, "rev-vdW-DF2": 1.57}, {"member": "Al2SbAs (P-4m2)", "note": "HSE06's value rests on elemental Hf, and a hybrid is poorly suited to a metal with partly filled d bands.", "r²SCAN+rVV10": 0.85, "HSE06": 0.99, "rev-vdW-DF2": 1.09}, {"member": "Ga7AlAs8 (F-43m)", "note": "HSE06's value rests on elemental Hf, and a hybrid is poorly suited to a metal with partly filled d bands.", "r²SCAN": 0.94, "HSE06": 1.04, "rev-vdW-DF2": 1.18}, {"member": "Al4Sb3As (P-43m)", "note": "HSE06's value rests on elemental Hf, and a hybrid is poorly suited to a metal with partly filled d bands.", "r²SCAN+rVV10": 1.07, "HSE06": 1.21, "rev-vdW-DF2": 1.3}, {"member": "Ga3AlAs4 (P-43m)", "note": "HSE06's value rests on elemental Hf, and a hybrid is poorly suited to a metal with partly filled d bands.", "r²SCAN": 0.97, "HSE06": 1.06, "rev-vdW-DF2": 1.25}, {"member": "Al8SbAs7 (F-43m)", "note": "HSE06's value rests on elemental Hf, and a hybrid is poorly suited to a metal with partly filled d bands.", "r²SCAN": 0.66, "HSE06": 0.8, "rev-vdW-DF2": 0.94}, {"member": "AlSb (F-43m)", "note": "HSE06's value rests on elemental Hf, and a hybrid is poorly suited to a metal with partly filled d bands.", "r²SCAN+rVV10": 1.45, "HSE06": 1.62, "rev-vdW-DF2": 1.66}, {"member": "GaAlAs2 (P-4m2)", "note": "HSE06's value rests on elemental Hf, and a hybrid is poorly suited to a metal with partly filled d bands.", "r²SCAN": 0.91, "HSE06": 1.02, "rev-vdW-DF2": 1.18}, {"member": "AlAs (F-43m)", "note": "HSE06's value rests on elemental Hf, and a hybrid is poorly suited to a metal with partly filled d bands.", "r²SCAN": 0.75, "HSE06": 0.89, "rev-vdW-DF2": 1.03}, {"member": "InAl3As4 (P-43m)", "note": "HSE06's value rests on elemental Hf, and a hybrid is poorly suited to a metal with partly filled d bands.", "r²SCAN": 0.73, "HSE06": 0.84, "rev-vdW-DF2": 1.02}, {"member": "Ga3AlP4 (P-43m)", "note": "HSE06's value rests on elemental Hf, and a hybrid is poorly suited to a metal with partly filled d bands.", "r²SCAN": 1.01, "HSE06": 1.1, "rev-vdW-DF2": 1.29}, {"member": "InAlP2 (P-4m2)", "note": "HSE06's value rests on elemental Hf, and a hybrid is poorly suited to a metal with partly filled d bands.", "r²SCAN": 0.47, "HSE06": 0.57, "rev-vdW-DF2": 0.78}, {"member": "GaAl3P4 (P-43m)", "note": "HSE06's value rests on elemental Hf, and a hybrid is poorly suited to a metal with partly filled d bands.", "r²SCAN": 0.69, "HSE06": 0.8, "rev-vdW-DF2": 0.98}, {"member": "InAl3P4 (P-43m)", "note": "HSE06's value rests on elemental Hf, and a hybrid is poorly suited to a metal with partly filled d bands.", "r²SCAN": 0.49, "HSE06": 0.59, "rev-vdW-DF2": 0.79}, {"member": "YAl3N4 (Cm)", "note": "HSE06's value rests on elemental Hf, and a hybrid is poorly suited to a metal with partly filled d bands.", "r²SCAN": -1.22, "HSE06": -1.17, "rev-vdW-DF2": -0.9}, {"member": "InAl7N8 (Cm)", "note": "HSE06's value rests on elemental Hf, and a hybrid is poorly suited to a metal with partly filled d bands.", "r²SCAN": 0.03, "HSE06": 0.13, "rev-vdW-DF2": 0.31}, {"member": "Al7BN8 (Cm)", "note": "HSE06's value rests on elemental Hf, and a hybrid is poorly suited to a metal with partly filled d bands.", "r²SCAN": 0.47, "HSE06": 0.55, "rev-vdW-DF2": 0.71}, {"member": "LaAlO3 (R-3c)", "note": "HSE06's value rests on elemental Hf, and a hybrid is poorly suited to a metal with partly filled d bands. The shift of VASP's values is 0.29 eV upwards. It has no larger supercell.", "r²SCAN": -0.63, "HSE06": -0.62, "rev-vdW-DF2": -0.29}, {"member": "GaAl7N8 (Cm)", "note": "HSE06's value rests on elemental Hf, and a hybrid is poorly suited to a metal with partly filled d bands.", "r²SCAN": 0.46, "HSE06": 0.55, "rev-vdW-DF2": 0.74}, {"member": "ScAl7N8 (Cm)", "note": "HSE06's value rests on elemental Hf, and a hybrid is poorly suited to a metal with partly filled d bands.", "r²SCAN": 0.04, "HSE06": 0.11, "rev-vdW-DF2": 0.33}, {"member": "AlN (P6_3mc)", "note": "HSE06's value rests on elemental Hf, and a hybrid is poorly suited to a metal with partly filled d bands.", "r²SCAN": 0.58, "HSE06": 0.67, "rev-vdW-DF2": 0.85}, {"member": "Y3Al5O12 (Ia-3d)", "note": "HSE06's value rests on elemental Hf, and a hybrid is poorly suited to a metal with partly filled d bands. The shift of VASP's values is 0.23 eV upwards.", "r²SCAN": -1.46, "HSE06": -1.46, "rev-vdW-DF2": -1.12}, {"member": "MgAl2O4 (Fd-3m)", "note": "HSE06's value rests on elemental Hf, and a hybrid is poorly suited to a metal with partly filled d bands. The shift of VASP's values is 0.25 eV upwards.", "r²SCAN": -0.04, "HSE06": -0.01, "rev-vdW-DF2": 0.28}, {"member": "Al2O3 (R-3c)", "note": "HSE06's value rests on elemental Hf, and a hybrid is poorly suited to a metal with partly filled d bands. The shift of VASP's values is 0.24 eV upwards.", "r²SCAN": 0.71, "HSE06": 0.75, "rev-vdW-DF2": 1.03}], "agreement": {"margin": 0.1, "all methods": {"on_each_member's_sign": {"agree": 22, "disagree": 0, "too_close_to_tell": 3}, "on_each_pair's_order": {"agree": 260, "disagree": 0, "too_close_to_tell": 40}}, "rev-vdW-DF2 against HSE06": {"on_each_member's_sign": {"agree": 24, "disagree": 0, "too_close_to_tell": 1}, "on_each_pair's_order": {"agree": 260, "disagree": 0, "too_close_to_tell": 40}, "mean_difference": 0.187, "mean_absolute_difference_as_percent_of_the_mean_size": 23.0, "mean_absolute_difference_in_changes_between_members_as_percent_of_their_mean_size": 10.8}, "r²SCAN against HSE06": {"on_each_member's_sign": {"agree": 17, "disagree": 0, "too_close_to_tell": 3}, "on_each_pair's_order": {"agree": 161, "disagree": 0, "too_close_to_tell": 29}, "mean_difference": -0.0825, "mean_absolute_difference_as_percent_of_the_mean_size": 11.2, "mean_absolute_difference_in_changes_between_members_as_percent_of_their_mean_size": 5.7}, "r²SCAN+rVV10 against HSE06": {"on_each_member's_sign": {"agree": 5, "disagree": 0}, "on_each_pair's_order": {"agree": 9, "disagree": 0, "too_close_to_tell": 1}, "mean_difference": -0.136, "mean_absolute_difference_as_percent_of_the_mean_size": 12.3, "mean_absolute_difference_in_changes_between_members_as_percent_of_their_mean_size": 5.6}}}]}